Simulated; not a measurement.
{"formula": "CoBO3", "space_group": "R-3c", "property": "refractive index and optical absorption", "method": {"name": "r²SCAN+U by independent particles, moved to HSE06's gap, without excitons, local fields, phonons or spin–orbit coupling", "program": "dft"}, "notes": ["The onsets share the error of HSE06's gap. In our tests on eight compounds of Cr, Fe, Co or Ni without moments, HSE06's gap was always wider than the measured one, by 0.5 to 2.3 eV, about as much as it lay above plain r²SCAN's.", "Coordinates of k are in the reciprocal axes of the conventional cell.", "The remaining notes are on the crystal's structure and ground state.", "In a compound of low-spin Fe, Co or Ni without moments, the gap in r²SCAN+U can be too wide as well as too narrow."], "caution": "Some of these results are doubtful; see the notes after them.", "structure": {"cell": {"a": 4.456, "c": 13.67}, "sites": [["Co", "6b", 0, 0, 0], ["B", "6a", 0, 0, 0.25], ["O", "18e", 0.3081, 0, 0.25]], "relaxed_in": "r²SCAN+U (U = 2.3 eV on Co)", "starting_structure": "a calculated one from the Open Quantum Materials Database"}, "values": {"refractive_index_at_long_wavelengths": 2.21, "electronic_permittivity": 4.88, "refractive_index_at_589_nm": 2.29, "refractive_index_at_589_nm_by_polarisation": {"across c": 2.33, "along c": 2.22}, "birefringence_at_long_wavelengths": 0.109, "birefringence_at_589_nm": 0.117, "abbe_number": 18, "onset_of_direct_absorption_at_1_per_μm_eV": 3.57, "onset_above_band_gap_eV": 0.32, "onset_of_direct_absorption_at_10_per_μm_eV": 4.08, "direct_absorption_at_589_nm_per_μm": 0, "efficiency_of_an_ideal_solar_cell_0.5_μm_thick_by_direct_absorption_percent": 1.2}, "ground_state": {"method": "r²SCAN+U", "program": "dft", "energy_above_hull_meV_per_atom": 49, "magnetic_order": "none"}, "notes_on_the_results": {"notes": ["The shift to HSE06's gap, of 1.39 eV, is probably set by d or f levels. It would then be false for the other transitions, and this spectrum far from the real one.", "Every transition is moved up by 1.39 eV, which makes the least direct gap 3.31 eV, as in HSE06. The band gap in HSE06 is 3.25 eV, and without phonons nothing is absorbed between the two.", "The transition across r²SCAN+U's least direct gap, at the zone-boundary point k = (0, 0.5, 1), is forbidden or nearly so: its Kane energy 2|p|²/m is under 0.01 eV. The first transition at that point whose mean Kane energy is 1 eV or more lies 2.98 eV higher.", "Some polarisation reaches 1 per μm at 3.37 eV, and at 3.69 eV all of them do, a spread of 0.32 eV. By axis, it is first reached at 3.69 eV across c and 3.37 eV along c.", "Up to 10 eV, the mean ε₂, smoothed by 0.1 eV, has peaks of 6.0 at 4.8 eV and 7.3 at 6.2 eV.", "If this gap lies between the filled and the empty d levels of Co, HSE06 may overstate it, since in pyrite it sets such levels over 1 eV farther apart than GW does (Zhang and Jiang, 2021, Front. Chem. 9, 747972). The onsets would then be too high, and the index too low."], "on_the_method": {"known_error": "In our test on pyrite, in which so large a shift was set by d levels, this method put the edge of absorption over 1 eV too high."}}, "run_times": {"this_property": ["HSE06 single point with band energies (10 atoms, 100 k-points, bands at 4 k-points): 12 s on 16 vCPUs (AMD EPYC).", "r²SCAN+U single point with independent-particle optics, 2 runs (10 atoms, 480 k-points): 27 s (1 k-point for the optics, 24 empty bands) and 3.9 min (32 empty bands, k·p interpolation between the k-points) on 4 vCPUs (AMD EPYC).", "Together these used 21 vCPU-minutes."]}}